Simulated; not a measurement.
{"formula": "CaLaCuSe2S", "space_group": "Cmcm", "property": "elastic stiffness", "method": {"name": "r²SCAN, from the stresses under strains of about 1% with the atoms relaxed, at 0 K", "program": "dft", "known_error": "In our tests of r²SCAN on semiconductors and insulators without moments, the bulk modulus was typically 6% from the measured one (167 crystals), and the shear modulus 4%, mostly too high (57)."}, "notes": ["The constants are the independent ones, in Voigt's notation, with x along a and y in the plane of a and b.", "The first three moduli are a polycrystal's, as Hill's means of Reuss's and Voigt's bounds, and they give the sound speeds and the Debye temperature. The hydrostatic bulk modulus is a single crystal's, in the limit of zero pressure. The minimum conductivity is Cahill's estimate of what vibrations alone would carry in the same solid fully disordered, at high temperature, and isn't the crystal's.", "An elastically stable crystal can still have unstable vibrations.", "The remaining notes are on the crystal's structure and ground state.", "r²SCAN puts Cu's and Ag's filled d levels too high, so such a compound's gap is typically 0.6 to 1.1 eV too narrow, and can close."], "values": {"bulk_modulus_GPa": 53.0, "shear_modulus_GPa": 25.6, "young_modulus_GPa": 66.2, "poisson_ratio": 0.29, "elastically_stable": true, "elastic_constants_GPa": {"C11": 116, "C12": 34.3, "C13": 25.9, "C22": 76.8, "C23": 38.2, "C33": 90.7, "C44": 13.3, "C55": 31.4, "C66": 31.0}, "density_g_per_cm3": 4.99, "hydrostatic_bulk_modulus_GPa": 52.7, "bulk_modulus_bounds_GPa": [52.7, 53.4], "shear_modulus_bounds_GPa": [23.8, 27.5], "universal_anisotropy_index": 0.8, "bulk_over_shear_modulus": 2.07, "young_moduli_along_x_y_z_GPa": [99.7, 55.7, 70.9], "linear_compressibilities_along_x_y_z_per_TPa": [4.93, 7.63, 6.4], "longitudinal_sound_speed_km_per_s": 4.18, "transverse_sound_speed_km_per_s": 2.27, "mean_sound_speed_km_per_s": 2.53, "debye_temperature_K": 261, "minimum_lattice_thermal_conductivity_W_per_m_K": 0.58}, "structure": {"cell": {"a": 4.055, "b": 12.943, "c": 10.976}, "sites": [["Ca", "4c", 0, 0.2576, 0.25], ["La", "4a", 0, 0, 0], ["Cu", "4c", 0, 0.5228, 0.25], ["Se", "8f", 0, 0.3496, 0.5848], ["S", "4c", 0, 0.9208, 0.25]], "relaxed_in": "r²SCAN", "starting_structure": "a calculated one from the Open Quantum Materials Database"}, "ground_state": {"method": "r²SCAN", "program": "dft", "energy_above_hull_meV_per_atom": 74, "magnetic_order": "none"}, "run_times": {"this_property": ["r²SCAN relaxation in a fixed cell for the elastic constants, 7 runs (12 atoms, 80 k-points): from 10 s (3 steps) to 31 s (5 steps) on 16 vCPUs (AMD EPYC), summing to 2.5 min."]}}